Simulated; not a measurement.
{"formula": "MgTeO3", "space_group": "Pnma", "property": "refractive index and optical absorption", "method": {"name": "r²SCAN by independent particles, moved to HSE06's gap, without excitons, local fields, phonons or spin–orbit coupling", "program": "dft", "known_error": "In our tests on 54 crystals with direct gaps over 1.2 eV, it missed the refractive index measured below the gap by 3% on average, while Abbe numbers were about a quarter too high, and absorption near the edge was often only half the measured."}, "notes": ["If p, d or f levels of Te form a band edge, spin–orbit coupling mixes them, which can brighten a weak or forbidden transition, though not one that parity forbids, and can shrink the spread between polarisations.", "Coordinates of k are in the reciprocal axes of the conventional cell.", "The remaining notes are on the crystal's structure and ground state.", "The gap in r²SCAN is typically 20 to 30% too narrow, by our tests."], "structure": {"cell": {"a": 5.892, "b": 7.998, "c": 5.805}, "sites": [["Mg", "4a", 0, 0, 0], ["Te", "4c", 0.1266, 0.25, 0.4505], ["O", "4c", 0.4234, 0.25, 0.5778], ["O", "8d", 0.2165, 0.0653, 0.2685]], "relaxed_in": "r²SCAN", "starting_structure": "a calculated one from the Alexandria database"}, "values": {"refractive_index_at_long_wavelengths": 1.94, "electronic_permittivity": 3.74, "refractive_index_at_589_nm": 1.98, "refractive_index_at_589_nm_by_polarisation": {"along a": 1.95, "along b": 2.03, "along c": 1.96}, "birefringence_at_long_wavelengths": 0.078, "birefringence_at_589_nm": 0.084, "abbe_number": 29, "onset_of_direct_absorption_at_1_per_μm_eV": 4.83, "onset_above_band_gap_eV": 0.08, "onset_of_direct_absorption_at_10_per_μm_eV": 5.15, "direct_absorption_at_589_nm_per_μm": 0, "efficiency_of_an_ideal_solar_cell_0.5_μm_thick_by_direct_absorption_percent": 0.0}, "ground_state": {"method": "r²SCAN", "program": "dft", "energy_above_hull_meV_per_atom": 64, "magnetic_order": "none"}, "notes_on_the_results": {"notes": ["Every transition is moved up by 0.91 eV, which makes the least direct gap 4.79 eV, as in HSE06. The band gap in HSE06 is 4.74 eV, and without phonons nothing is absorbed between the two.", "The transition across r²SCAN's least direct gap, at the zone-boundary point k = (0, 0.5, 0.5), is weak: its Kane energy 2|p|²/m is 0.23 eV, as a mean over polarisations (0.69 along a, 0.00 along b and 0.00 along c). Several states lie at each end, and the Kane energy is summed over those at one end. The first transition at that point whose mean Kane energy is 1 eV or more lies 0.38 eV higher.", "Some polarisation reaches 1 per μm at 4.79 eV, and at 5.00 eV all of them do, a spread of 0.22 eV. By axis, it is first reached at 4.79 eV along a, 5.00 eV along b and 4.91 eV along c.", "Up to 12 eV, the mean ε₂, smoothed by 0.1 eV, has peaks of 4.2 at 5.8 eV, 4.6 at 6.9 eV and 4.4 at 9.0 eV.", "The onsets share the error of HSE06's gap. In our tests on crystals other than halides to which it gave 4 to 6 eV, HSE06 missed 14 measured band gaps by 0.4 eV on average, nearly always too narrow, and 28 edges of absorption by as much, either way."]}, "run_times": {"this_property": ["HSE06 single point with band energies (20 atoms, 24 k-points, bands at 7 k-points): 19 s on 16 vCPUs (AMD EPYC).", "r²SCAN single point with independent-particle optics (20 atoms, 72 k-points, 36-point k-mesh for the optics, 148 bands, k·p interpolation between the k-points): 66 s on 4 vCPUs (AMD EPYC).", "r²SCAN single point with independent-particle optics (20 atoms, 72 k-points, 1 k-point for the optics, 35 empty bands): 23 s on 4 vCPUs (AMD EPYC).", "Together these used 11 vCPU-minutes."]}}